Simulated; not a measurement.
{"formula": "C4N4S3", "space_group": "Pbcn", "property": "refractive index and optical absorption", "method": {"name": "r²SCAN+rVV10 by independent particles, moved to HSE06's gap, without excitons, local fields, phonons or spin–orbit coupling", "program": "dft", "known_error": "In our tests on three crystals of molecules or rare-gas atoms the refractive index was 6 to 9% too high, partly because their relaxed cells are denser than the measured ones."}, "notes": ["Local fields, which are strong in a molecule or a molecular ion, would lower the index most along its bonds, and can halve the birefringence.", "The onsets rest on HSE06's gap, which is too narrow in such crystals, and leave out excitons, which lower a real edge and so take back much of that error, or reverse it. In our two tests, that gap lay 0.3 and 0.4 eV above the measured edge of absorption.", "Coordinates of k are in the reciprocal axes of the conventional cell.", "The remaining notes are on the crystal's structure and ground state.", "In a crystal of molecules, the gap in r²SCAN+rVV10 was typically 35 to 45% narrower than by G₀W₀ in our tests."], "structure": {"cell": {"a": 3.774, "b": 16.702, "c": 10.761}, "sites": [["C", "8d", 0.0888, 0.086, 0.193], ["C", "8d", 0.1835, 0.0105, 0.1425], ["N", "8d", 0.164, 0.2482, 0.1389], ["N", "8d", 0.231, 0.4493, 0.1017], ["S", "4c", 0, 0.2959, 0.25], ["S", "8d", 0.2355, 0.1593, 0.0935]], "relaxed_in": "r²SCAN+rVV10", "starting_structure": "a measured one from the Crystallography Open Database"}, "values": {"refractive_index_at_long_wavelengths": 2.16, "electronic_permittivity": 4.66, "refractive_index_at_589_nm": 2.31, "refractive_index_at_589_nm_by_polarisation": {"along a": 1.88, "along b": 2.68, "along c": 2.31}, "birefringence_at_long_wavelengths": 0.67, "birefringence_at_589_nm": 0.793, "abbe_number": 9.1, "onset_of_direct_absorption_at_1_per_μm_eV": 3.64, "onset_above_band_gap_eV": 0.05, "onset_of_direct_absorption_at_10_per_μm_eV": 3.66, "direct_absorption_at_589_nm_per_μm": 0, "efficiency_of_an_ideal_solar_cell_0.5_μm_thick_by_direct_absorption_percent": 0.7}, "ground_state": {"method": "r²SCAN+rVV10", "program": "dft", "energy_above_hull_meV_per_atom": 564, "magnetic_order": "none"}, "notes_on_the_results": {"notes": ["Every transition is moved up by 0.63 eV, which makes the least direct gap 3.64 eV, as in HSE06. The band gap in HSE06 is 3.59 eV, and without phonons nothing is absorbed between the two.", "The transition across r²SCAN+rVV10's least direct gap, at a point near k = (0.19, 0.44, 0.16), is weak: its Kane energy 2|p|²/m is 0.61 eV, as a mean over polarisations (0.48 along a, 0.03 along b and 1.3 along c). That is summed over the 2 transitions within about 0.03 eV of the lowest. The first transition at that point whose mean Kane energy is 1 eV or more lies 0.20 eV higher. But absorption is strong just above that gap, so the transition across the least direct gap doesn't describe the edge.", "Up to 11 eV, the mean ε₂, smoothed by 0.1 eV, has 5 peaks, of which the lowest in energy and the most prominent are 19 at 4.0 eV, 8.1 at 7.5 eV, 3.5 at 9.0 eV and 3.5 at 9.6 eV.", "The remaining notes are on the crystal's structure and ground state.", "Its volume ends 5% smaller than in the measured structure from which it began. The calculation leaves out thermal and zero-point expansion."]}, "run_times": {"this_property": ["HSE06 single point with band energies (44 atoms, 12 k-points, bands at 8 k-points): 41 s on 32 vCPUs (Intel Xeon).", "r²SCAN+rVV10 single point with independent-particle optics (44 atoms, 24 k-points, 248 bands, k·p interpolation between the k-points): 68 s on 16 vCPUs (Intel Xeon).", "r²SCAN+rVV10 single point with independent-particle optics (44 atoms, 24 k-points, 1 k-point for the optics, 71 empty bands): 17 s on 16 vCPUs (AMD EPYC).", "Together these used 45 vCPU-minutes."]}}